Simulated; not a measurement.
{"formula": "Ga2O3", "space_group": "C2/m", "property": "electronic permittivity and Born charges", "method": {"name": "HSE06 perturbation theory, with the ions held, on the structure from r²SCAN", "program": "dft", "known_error": "In our tests of HSE06 on 19 crystals without moments, the electronic permittivity was typically 2% from the measured one, and at worst 35% too low."}, "notes": ["The indices and the reflectance, at normal incidence, hold well below the gap and above the vibrations, and the polarisability is by Clausius and Mossotti's relation. A single permittivity is a mean over directions, and the single index and the reflectance follow from the mean electronic permittivity. The principal indices are listed lowest first, and the birefringence is their spread.", "Tensors have x along a and y in the plane of a and b, and a Born tensor is that of the atom at its site's listed position, with a row for each direction of the field. An element's sites are numbered in the structure's order.", "The structure's stability wasn't tested in HSE06.", "The remaining notes are on the crystal's structure and ground state.", "The gap in r²SCAN is typically 20 to 30% too narrow, by our tests."], "structure": {"cell": {"a": 12.257, "b": 3.039, "c": 5.808, "beta": 103.8}, "sites": [["Ga", "4i", 0.0905, 0, 0.2948], ["Ga", "4i", 0.3413, 0, 0.1855], ["O", "4i", 0.1642, 0, 0.6091], ["O", "4i", 0.1733, 0, 0.0635], ["O", "4i", 0.4963, 0, 0.7562]], "relaxed_in": "r²SCAN", "starting_structure": "a measured one from the Crystallography Open Database"}, "values": {"electronic_permittivity": 3.59, "refractive_index": 1.89, "principal_refractive_indices": [1.874, 1.899, 1.91], "birefringence": 0.036, "reflectance_below_the_gap": 0.095, "electronic_polarisability_Å3_per_formula_unit": 5.81, "electronic_permittivity_tensor": [[3.51, 0, 0], [0, 3.65, 0], [0, 0, 3.61]], "born_charges_e": [{"site": "Ga1", "mean": 2.91, "tensor": [[2.75, 0, -0.26], [0, 2.9, 0], [-0.16, 0, 3.07]]}, {"site": "Ga2", "mean": 3.29, "tensor": [[3.27, 0, 0.32], [0, 3.46, 0], [0.18, 0, 3.15]]}, {"site": "O1", "mean": -2.03, "tensor": [[-1.48, 0, -0.06], [0, -2.12, 0], [-0.03, 0, -2.5]]}, {"site": "O2", "mean": -2.18, "tensor": [[-2.26, 0, 0.2], [0, -1.99, 0], [0.22, 0, -2.3]]}, {"site": "O3", "mean": -1.99, "tensor": [[-2.28, 0, -0.2], [0, -2.26, 0], [-0.22, 0, -1.43]]}]}, "measured": ["The measured electronic permittivity is 3.48, along a, by spectroscopic ellipsometry, on a single crystal (Sturm et al., arXiv:1507.05401, 2015). In this crystal's measurements the axes have been renamed where needed, so that a, b and c should be those of about 12.21, 3.04 and 5.80 Å. The papers and the calculated cell may name them otherwise.", "The measured electronic permittivity is 3.63, along b, by spectroscopic ellipsometry, on a single crystal (Sturm et al., arXiv:1507.05401, 2015). In this crystal's measurements the axes have been renamed where needed, so that a, b and c should be those of about 12.21, 3.04 and 5.80 Å. The papers and the calculated cell may name them otherwise.", "The measured electronic permittivity is 3.56, along c, at 0.75 eV, by spectroscopic ellipsometry, on a single crystal (Mock et al., arXiv:1704.06711, 2017). In this crystal's measurements the axes have been renamed where needed, so that a, b and c should be those of about 12.21, 3.04 and 5.80 Å. The papers and the calculated cell may name them otherwise.", "Measured: electronic permittivity 3.72 (square of refractive index).", "Measured: electronic permittivity 3.6 (β).", "Measured: refractive index 1.95 (β, at 589 nm).", "Measured: refractive index 1.93.", "Measured: refractive index 1.88 (single crystal, at 980 nm, higher of two values)."], "ground_state": {"method": "r²SCAN", "program": "dft", "energy_above_hull_meV_per_atom": 0, "magnetic_order": "none"}, "run_times": {"this_property": ["HSE06 single point (10 atoms, 24 k-points): 11 s on 16 vCPUs (AMD EPYC).", "HSE06 DFPT permittivity and Born charges with their ground state, 2 runs (10 atoms): 3.4 min (24 k-points) and 16 min (96 k-points) on 16 vCPUs.", "Together these used 5.1 vCPU-hours."]}}